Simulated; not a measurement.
{"formula": "MgGa2O4", "space_group": "Fd-3m", "property": "quasiparticle band gap", "method": {"name": "G₀W₀ from r²SCAN, without phonons or spin–orbit coupling, but for the values that name the coupling", "program": "dft", "known_error": "In our tests on 25 oxides such as SnO₂, CaO and LaAlO₃, G₀W₀ from r²SCAN missed 12 measured band gaps by 0.4 eV on average, either way, and lay 0.3 above 13 edges of absorption."}, "notes": ["For the gap with spin–orbit coupling, each band edge is moved as the coupling moves it in r²SCAN.", "Excitons absorb light below this gap: by some tens of meV in a covalent semiconductor, by up to several tenths of an eV in an oxide, and by 1 to 4 eV where molecular ions or separate groups, such as NO₂⁻ or VO₄³⁻, hold them.", "The DFT code gives the quasiparticle levels, and our own scripts extrapolate them in plane waves and k-points and interpolate them onto a denser mesh of k-points.", "Coordinates of k are in the reciprocal axes of the conventional cell."], "caution": "Some of these results are doubtful; see the notes after them.", "values": {"band_gap_eV": 6.0, "gap_type": "direct, or nearly so", "valence_top_at": "Γ", "conduction_bottom_at": "Γ", "least_direct_gap_eV": 6.0, "numerical_error_eV": 0.08, "quasiparticle_weight_at_valence_top": 0.79, "quasiparticle_weight_at_conduction_bottom": 0.85, "gap_between_the_same_states_in_r²SCAN_eV": 4.11, "gap_between_the_same_states_with_bare_exchange_eV": 13.4, "band_gap_with_spin_orbit_eV": 6.0, "least_direct_gap_with_spin_orbit_eV": 6.0}, "structure": {"origin_choice": 2, "cell": {"a": 8.339}, "sites": [["Mg", "8a", 0.125, 0.125, 0.125], ["Ga", "16d", 0.5, 0.5, 0.5], ["O", "32e", 0.2613, 0.2613, 0.2613]], "relaxed_in": "r²SCAN", "starting_structure": "a calculated one from the Open Quantum Materials Database"}, "ground_state": {"method": "r²SCAN", "program": "dft", "energy_above_hull_meV_per_atom": 20, "band_gap_eV": 4.11, "magnetic_order": "none"}, "notes_on_the_results": {"notes": ["Other k-points, in another valley or along a flat band, lie so near an edge in energy that whether the gap is direct is too close to tell. Taken at face value, the valence band is 0.05 eV lower at a point near k = (0.5, 0, 0) than at Γ.", "On 64 k-points, with the screening and the empty bands cut off at 100 eV, G₀W₀'s gap is an unconverged 5.61 eV. Extrapolating the mesh, from 16 and 64 points, changes that by −0.01 eV. Extrapolating the basis, by runs with harder PAW files and cutoffs of up to 260 eV on a coarser mesh, and by a remainder that is fitted to higher cutoffs in small cells, changes it by +0.41 eV. The numerical error is about ±0.08 eV, mostly from the basis.", "Spin–orbit coupling changes r²SCAN's gap by under 0.02 eV.", "The remaining notes are on the crystal's structure and ground state.", "The crystal lies 20 meV per atom above another structure of this formula, one from OQMD in space group P4_122."]}, "run_times": {"this_property": ["G₀W₀@r²SCAN quasiparticle energies with their ground state, 6 runs (14 atoms): from 6 s (4 k-points, 389 bands, 100 eV screening cutoff) to 33 s (4 k-points, 1,456 bands, 260 eV screening cutoff) on 4 vCPUs (AMD EPYC), summing to 97 s.", "r²SCAN single point with band energies (14 atoms, 4×4×4 k-mesh, bands at 4 k-points): 5 s on 4 vCPUs (AMD EPYC).", "r²SCAN+SOC single point with band energies (14 atoms, 4×4×4 k-mesh, with a search for the band edges over many further k-points): 8 s on 16 vCPUs (AMD EPYC).", "Together these used 8.9 vCPU-minutes."]}}